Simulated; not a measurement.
{"formula": "MnGa4", "space_group": "Im-3m", "property": "surface energy and work function", "of": {"face": "(1 1 0)", "termination": "half a plane of Ga, with MnGa2 at 1.97 Å beneath it as cut"}, "method": {"name": "r²SCAN on a slab", "program": "dft", "known_error": "In our r²SCAN tests on four faces of Fe and Ni, work functions were 0.25 to 1.0 eV too low, and Fe's mean surface energy matched measurement; other magnets' are untested."}, "notes": ["The slab was started in the crystal's magnetic order, and no other was tried at the face.", "The surface stress is rough: in our test on one face of a metal, it went from 0.8 to 1.9 N/m with the mesh and the thickness.", "The moments are sizes, for each element's outermost atoms, however deep those lie. Each is within a sphere whose radius is about 0.4 of its atom's shortest bond, so a change in that bond at the face changes the value by that alone.", "The cut leaves half of one plane on each side, and a face that ends in a whole plane can have very different values.", "The cut breaks 18.2 Ga–Ga (2.78 Å) and 9.1 Mn–Ga (2.41 Å) bonds per nm², for the two new faces together.", "The slab is bare and stoichiometric. A learned potential (PET-OMat) chose its cut and starting positions, from which r²SCAN relaxed it. A reconstruction may have been missed, and no other thickness was tried.", "The remaining notes are on the crystal's structure and ground state.", "r²SCAN can give a metal moments that are too large, or that the real one lacks, and can choose the wrong order."], "structure": {"cell": {"a": 5.568}, "sites": [["Mn", "2a", 0, 0, 0], ["Ga", "8c", 0.25, 0.25, 0.25]], "relaxed_in": "r²SCAN", "starting_structure": "a calculated one from the Materials Project", "slab": {"atoms": 30, "thickness_A": 11.8, "surface_cell": {"a": 5.57, "b": 7.87, "gamma": 90.0}}}, "values": {"surface_energy_J_per_m2": 1.31, "work_function_eV": 3.9, "tensile_surface_stress_averaged_over_directions_N_per_m": -0.3, "outer_atoms_move_out_from_slab_middle_A": {"Ga": -0.12}, "moment_within_spheres_of_topmost_atoms_μB": {"Mn": {"least": 1.99, "greatest": 2.75}}, "their_moment_within_spheres_in_the_crystal_μB": {"Mn": 1.9}}, "ground_state": {"method": "r²SCAN", "program": "dft", "energy_above_hull_meV_per_atom": 0, "magnetic_order": "antiferromagnetic"}, "notes_on_the_results": {"notes": ["Another cut of this face gives 1.34 J/m², as the mean of its two sides."]}, "run_times": {"this_property": ["The learned potential PET-OMat, screening and relaxations of candidate slabs, 3 runs (at most 96 atoms): from 30 s (1 face) to 2.3 min (7 faces) on 16 vCPUs, summing to 3.6 min.", "r²SCAN relaxation in a fixed cell, 4 runs (spin-polarised, cell with vacuum): from 99 s (20 atoms, 49 k-points, 5 steps) to 27 min (50 atoms, 20 k-points, 6 steps) on 16 vCPUs (AMD EPYC), summing to 37 min.", "r²SCAN relaxation in a fixed cell (20 atoms, 49 k-points, spin-polarised, cell with vacuum, 4 steps): 4.8 min on 32 vCPUs (AMD EPYC).", "r²SCAN single point, 8 runs (spin-polarised): from 28 s (10 atoms, 1,200 k-points) to 34 min (50 atoms, 42 k-points, cell with vacuum) on 16 vCPUs, summing to 51 min.", "r²SCAN relaxation in a fixed cell, with its SCF unconverged (20 atoms, 49 k-points, spin-polarised, cell with vacuum): 4.4 min on 16 vCPUs (AMD EPYC).", "r²SCAN single point with band energies (20 atoms, 100 k-points, bands at 28 k-points, spin-polarised, cell with vacuum): 3.9 min on 16 vCPUs (AMD EPYC).", "Together these used 29 vCPU-hours.", "These runs were for 5 cuts of its faces together."]}}